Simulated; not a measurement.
{"formula": "Li2PbZnO4", "space_group": "P2/m", "property": "refractive index and optical absorption", "method": {"name": "r²SCAN by independent particles, moved to HSE06's gap, without excitons, local fields, phonons or spin–orbit coupling", "program": "dft", "known_error": "In our tests on 54 crystals with direct gaps over 1.2 eV, it missed the refractive index measured below the gap by 3% on average, while Abbe numbers were about a quarter too high, and absorption near the edge was often only half the measured."}, "notes": ["If p, d or f levels of Pb form a band edge, spin–orbit coupling mixes them, which can brighten a weak or forbidden transition, though not one that parity forbids, and can shrink the spread between polarisations.", "The onsets share the error of HSE06's gap. In our tests on 31 oxides and halides of Zn, Cd, Ga, In, Ge, Sn or Sb, HSE06's gap was nearly always narrower than the measured one, by 0.55 eV on average.", "The remaining notes are on the crystal's structure and ground state.", "The gap of an oxide of Zn, Cd, In or tetravalent Sn in r²SCAN is often half the real one."], "values": {"refractive_index_at_long_wavelengths": 2.03, "electronic_permittivity": 4.14, "refractive_index_at_589_nm": 2.1, "refractive_index_at_589_nm_by_polarisation": {"at 38° from c": 2.05, "along b": 2.08, "at 19° from a": 2.16}, "birefringence_at_long_wavelengths": 0.108, "birefringence_at_589_nm": 0.115, "abbe_number": null, "onset_of_direct_absorption_at_1_per_μm_eV": 3.39, "onset_above_band_gap_eV": 0.79, "onset_of_direct_absorption_at_10_per_μm_eV": 3.97, "direct_absorption_at_589_nm_per_μm": 0, "efficiency_of_an_ideal_solar_cell_0.5_μm_thick_by_direct_absorption_percent": 1.9}, "structure": {"cell": {"a": 5.346, "b": 3.178, "c": 5.249, "beta": 108.6}, "sites": [["Li", "1a", 0, 0, 0], ["Li", "1e", 0.5, 0.5, 0], ["Zn", "1f", 0, 0.5, 0.5], ["Pb", "1g", 0.5, 0, 0.5], ["O", "2m", 0.2409, 0, 0.7327], ["O", "2n", 0.2508, 0.5, 0.2513]], "relaxed_in": "r²SCAN", "starting_structure": "a guess, made by putting other elements into a structure that a learned potential had relaxed, and scaling its cell"}, "ground_state": {"method": "r²SCAN", "program": "dft", "energy_above_hull_meV_per_atom": 45, "magnetic_order": "none"}, "notes_on_the_results": {"notes": ["Every transition is moved up by 1.08 eV, which makes the least direct gap 2.61 eV, as in HSE06. That is also its band gap, to within 0.02 eV.", "The transition across r²SCAN's least direct gap, at Γ, is forbidden or nearly so: its Kane energy 2|p|²/m is under 0.01 eV. The first transition at that point whose mean Kane energy is 1 eV or more lies 0.77 eV higher.", "Direct absorption that is under 1 per μm, but can still matter in a thick piece, begins at the least direct gap of 2.61 eV.", "Some polarisation reaches 1 per μm at 3.37 eV, and at 3.70 eV all of them do, a spread of 0.33 eV. The first polarisation lies at 54° from c and the last at 21° from a, 76° apart.", "Up to 10 eV, the mean ε₂, smoothed by 0.1 eV, has peaks of 3.1 at 6.4 eV, 3.6 at 7.1 eV and 4.4 at 8.4 eV.", "The mean index rises by 0.0544 from 656 to 486 nm, for an Abbe number of 20.2, which doesn't count, since the crystal absorbs at or near those wavelengths.", "Sunlight (AM1.5G) offers 5.0 mA/cm² above the band gap of 2.60 eV, of which a film 500 nm thick on a mirror, with no reflection at its front, absorbs 0.9. With only the radiative loss of a perfect absorber with that gap, a film's efficiency would be 1.9%."]}, "run_times": {"this_property": ["HSE06 single point with band energies (8 atoms, 120 k-points, bands at 3 k-points): 21 s on 16 vCPUs (AMD EPYC).", "r²SCAN single point with independent-particle optics (8 atoms, 210 k-points, 105-point k-mesh for the optics, 49 bands, k·p interpolation between the k-points): 31 s on 4 vCPUs (Intel Xeon).", "r²SCAN single point with independent-particle optics (8 atoms, 210 k-points, 1 k-point for the optics, 12 empty bands): 14 s on 4 vCPUs (Intel Xeon).", "Together these used 8.6 vCPU-minutes."]}}